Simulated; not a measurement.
{"formula": "Cr3Fe2N", "space_group": "P4_12_12", "property": "band gap", "method": {"name": "HSE06, without phonons or spin–orbit coupling", "program": "dft", "known_error": "In our tests HSE06 left no gap in two magnets that are measured to have one of about 1 eV or more."}, "notes": ["The calculation keeps the crystal's symmetry, so it could miss a gap that needs orbitals or charges to order, or atoms to pair.", "The remaining notes are on the crystal's structure and ground state.", "A non-collinear magnetic order, of which none was calculated, may be lower.", "r²SCAN can give a metal moments that are too large, or that the real one lacks, and can choose the wrong order.", "r²SCAN puts the magnetic metals Cr, Fe and Co too low in energy beside many of their compounds, so this crystal's energy above the hull may be too high."], "values": {"band_gap_eV": 0.0}, "structure": {"cell": {"a": 6.477, "c": 6.353}, "sites": [["Cr", "4a", 0.0383, 0.0383, 0], ["Cr", "8b", 0.1267, 0.2904, 0.3271], ["Fe", "8b", 0.0606, 0.6814, 0.2096], ["N", "4a", 0.6324, 0.6324, 0]], "relaxed_in": "r²SCAN", "starting_structure": "a calculated one from the Alexandria database"}, "ground_state": {"method": "r²SCAN", "program": "dft", "energy_above_hull_meV_per_atom": 238, "band_gap_eV": 0.0, "magnetic_order": "ferrimagnetic"}, "notes_on_the_results": {"notes": ["It isn't counted as a half-metal in HSE06: the minority spin has a gap of 0.35 eV, but the Fermi level lies at or beyond its upper edge.", "The remaining notes are on the crystal's structure and ground state.", "The crystal's relaxation began in space group P4_132 with 24 atoms in the primitive cell, and didn't keep that symmetry."]}, "run_times": {"this_property": ["HSE06 single point with band energies, 2 runs (24 atoms, 54 k-points, bands at 11 k-points, spin-polarised): 5.8 to 7.7 min each on 16 vCPUs (Intel Xeon).", "PBEsol+U single point, 4 runs (24 atoms, 3×3×3 k-mesh, spin-polarised): 30 s to 9.2 min each on 4 vCPUs (Intel Xeon), summing to 20 min.", "PBEsol+U search for the lowest filling of the orbitals (24 atoms, 3×3×3 k-mesh, spin-polarised, light settings): 4.9 min on 4 vCPUs (Intel Xeon).", "PBEsol+U single point, 2 runs (24 atoms, 3×3×3 k-mesh, spin-polarised): 5.5 to 7.5 min each on 4 vCPUs (Intel Xeon).", "Together these used 6.1 vCPU-hours."]}}